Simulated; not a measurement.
{"formula": "Tl6IBr3F2", "space_group": "C2/m", "property": "Bader charges", "method": {"name": "r²SCAN+rVV10, with Bader's analysis of the density", "program": "our DFT code", "known_error": "In our tests on over 100 crystals, our DFT code's and VASP's mean charges of an element differed by 0.01 e in the median, and by about 0.3 e at most, in perchlorates, where our DFT code's match a calculation with all the electrons."}, "notes": ["Sites are numbered by element in the order of the structure's list, and are given only where an element's atoms differ by 0.05 e or more.", "A Bader charge is not an oxidation state: in a salt it's usually smaller, and in an alloy it also counts how the atoms share the space.", "Our own script averages the atoms' charges, and gives any maximum of the density on a bond between two like atoms of a non-metal or metalloid to those atoms.", "The values leave out spin–orbit coupling.", "The remaining notes are on the crystal's structure and ground state.", "Without spin–orbit coupling, the gap in r²SCAN+rVV10 of a halide of Tl or Pb is typically about 10% too narrow.", "With spin–orbit coupling a gap in r²SCAN+rVV10 is usually too narrow, so it needn't be nearer the real one than the gap without."], "caution": "The crystal's structure or ground state is in some doubt; see the notes after the results.", "structure": {"cell": {"a": 17.92, "b": 4.927, "c": 7.951, "beta": 95.11}, "sites": [["Tl", "4i", 0.1904, 0, 0.0627], ["Tl", "4i", 0.1859, 0, 0.5562], ["Tl", "4i", 0.4441, 0, 0.7204], ["I", "2a", 0, 0, 0], ["Br", "2c", 0, 0, 0.5], ["Br", "4i", 0.3644, 0, 0.2477], ["F", "4i", 0.282, 0, 0.7954]], "relaxed_in": "r²SCAN+rVV10", "starting_structure": "a calculated one from the Alexandria database"}, "values": {"mean_charges_e": {"Tl": 0.68, "I": -0.54, "Br": -0.64, "F": -0.81}, "charges_of_unlike_sites_e": {"Tl1": 0.73, "Tl2": 0.66, "Tl3": 0.66}, "mean_basin_volumes_Å3": {"Tl": 29.4, "I": 42.1, "Br": 33.6, "F": 15.3}}, "ground_state": {"method": "r²SCAN+rVV10", "program": "our DFT code", "energy_above_hull_meV_per_atom": 69, "magnetic_order": "none"}, "notes_on_the_results": {"notes": ["The remaining notes are on the crystal's structure and ground state.", "The crystal's relaxation moved far from the starting structure."]}, "run_times": {"this_property": ["Our DFT code, r²SCAN+rVV10 single point with Bader charges (12 atoms, 135 k-points): 12 s on 16 vCPUs (Intel Xeon)."]}}